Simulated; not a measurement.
{"material": "amorphous Hf₇₂Sr₂₈ oxynitride with 29% N", "nominal_atomic_percent": {"Hf": 28.77, "N": 17.41, "O": 42.62, "Sr": 11.19}, "how_its_cells_were_made": "The learned potential PET-MAD-S 1.6 cooled 6 melts of about 103 atoms (starting temperature 4500 K) at 98 to 99 K/ps, with its pressure corrected to DFT's, to 45% of their starting temperature, and then to 300 K in a few ps. VASP, in r²SCAN+rVV10 without spin, then relaxed each glass's atoms and volume at 0 K. Springs kept the hot anions from pairing. So fast a quench leaves more disorder than a real glass has, and the composition may really crystallise or unmix.", "cell": "Number 4 of 6. One cell's values scatter about the glass's.", "atoms_in_the_cell": {"Hf": 30, "N": 18, "O": 45, "Sr": 12}, "structure": {"method": "A learned potential's quench, last relaxed in r²SCAN+rVV10 by our DFT code.", "cubic_cell_side_angstrom": 11.529, "positions_angstrom": {"Hf": [[7.49, 1.27, 4.73], [11.45, 1.8, 10.27], [1.34, 0.91, 2.03], [10.58, 0.67, 4.84], [7.76, 10.35, 6.54], [6.2, 3.37, 2.95], [8.36, 8.47, 0.61], [5.72, 2.95, 10.67], [0.27, 4.26, 0.85], [8.42, 1.39, 8.17], [3.18, 3.57, 1.34], [3.06, 1.08, 10.7], [10.93, 3.75, 7.04], [7.31, 6.99, 3.15], [2.31, 6.65, 11.37], [9.19, 6.8, 7.15], [1.01, 10.31, 10.54], [3.08, 9.43, 1.22], [3.97, 10.01, 7.11], [9.16, 10.39, 9.93], [11.46, 9.22, 7.28], [8.92, 10.71, 2.68], [1.26, 9.96, 4.23], [9.64, 8.71, 4.67], [0.83, 6.34, 5.89], [5.03, 2.04, 7.5], [11.07, 7.31, 9.93], [7.21, 4.31, 8.26], [2.55, 7.62, 8.25], [5.61, 0.61, 1.53]], "N": [[0.48, 7.3, 8.0], [8.8, 8.45, 2.65], [10.76, 10.29, 3.57], [1.19, 8.36, 11.35], [3.18, 6.33, 9.64], [0.11, 8.28, 5.25], [5.84, 1.32, 3.43], [9.2, 1.16, 3.33], [9.29, 8.93, 6.79], [10.4, 5.52, 6.18], [9.03, 0.64, 6.3], [3.03, 10.54, 11.0], [0.42, 0.33, 0.31], [6.76, 2.33, 8.97], [9.65, 0.87, 9.76], [6.58, 2.68, 1.03], [7.9, 10.33, 4.48], [10.86, 9.45, 9.36]], "O": [[5.14, 0.93, 11.05], [4.82, 10.24, 1.7], [7.54, 9.05, 10.39], [6.75, 4.78, 10.16], [1.25, 2.99, 2.23], [4.45, 8.53, 8.42], [5.84, 9.55, 6.41], [3.06, 10.23, 5.35], [2.91, 6.94, 6.43], [0.28, 2.74, 8.55], [2.09, 5.3, 1.38], [5.59, 7.45, 3.97], [1.27, 4.5, 6.77], [4.28, 4.2, 11.41], [9.55, 6.34, 9.06], [1.98, 8.46, 2.91], [0.23, 10.87, 6.1], [10.5, 5.16, 1.96], [7.7, 10.97, 8.55], [5.52, 4.09, 7.29], [7.41, 3.23, 4.63], [4.0, 2.4, 9.37], [1.02, 0.83, 4.07], [3.4, 2.36, 6.47], [7.46, 5.04, 2.72], [1.99, 9.65, 7.95], [7.32, 11.2, 1.38], [1.46, 0.57, 9.45], [6.98, 7.09, 1.04], [7.34, 6.19, 7.47], [1.36, 5.61, 4.16], [4.25, 4.04, 2.97], [3.28, 1.49, 1.28], [10.4, 3.17, 11.44], [8.48, 6.96, 4.86], [11.08, 2.62, 5.44], [0.47, 5.65, 10.85], [6.4, 0.9, 6.46], [3.83, 7.55, 0.84], [9.44, 10.29, 0.42], [9.8, 7.3, 0.07], [2.29, 10.81, 2.53], [4.23, 0.11, 8.09], [8.97, 3.39, 7.74], [1.72, 2.89, 11.12]], "Sr": [[8.51, 5.1, 0.37], [11.39, 7.52, 2.11], [5.52, 6.88, 10.53], [2.02, 3.3, 4.7], [8.83, 1.5, 0.67], [3.37, 6.54, 3.25], [5.59, 10.41, 9.9], [5.31, 10.02, 4.06], [5.4, 6.86, 6.38], [1.74, 0.85, 7.15], [9.52, 4.36, 4.07], [2.42, 4.11, 8.86]]}}, "density": {"method": "The volume that VASP's r²SCAN+rVV10 gave after the learned potential's quench.", "known_error": "It was 4% from the measured density (root mean square) in 45 oxide glasses and dense films.", "g_per_cm3": 7.99}, "thermal_conductivity": {"method": "Calculated by the harmonic theory of Allen and Feldman, in r²SCAN+rVV10 without spin, by our plane-wave PAW DFT code. That relaxed the cell's atoms again at its volume, to 0.003 eV/Å, and found its force constants by perturbation theory, at 500 eV and Γ. They were interpolated to 4×4×4 wavevectors, with the long-ranged forces of the Born charges. A mode's diffusivity sums its couplings to the others by the heat flux, and we gave that sum's delta function a Gaussian's standard deviation of 0.95 meV, which is four spacings of the lower half of the modes. The modes have Bose–Einstein statistics, and the structure is frozen at every temperature. Anharmonicity, the long free paths of sound waves, any electrons' heat and a film's interfaces are left out.", "known_error": "It usually reads low, and it failed its check on films. For about 55 bulk oxide glasses at room temperature, it gave a median 0.8 of the measured value, and 0.65 to 1.1 for eight in ten. About a quarter of those were measured as diffusivities, which we multiplied by our own heat capacities. For 19 oxide and nitride films the median was 0.8 too, but that range was 0.5 to 1.6, and it predicted the changes between one laboratory's films no better than assuming none. In–Zn and In–Ga–Zn oxides read 0.45 to 0.75, and no oxide of Hf or Zr could be checked. Other temperatures are nearly unchecked, and the cold values can be much lower still, as Si₃N₄'s was at 100 K.", "cautions": ["Some of these results are doubtful; see the notes after them."], "at_300_k_w_per_m_k": 0.675, "along_x_y_and_z_at_300_k_w_per_m_k": [0.678, 0.679, 0.669], "by_temperature_w_per_m_k": {"100 K": 0.374, "150 K": 0.486, "200 K": 0.57, "250 K": 0.631, "300 K": 0.675, "400 K": 0.73, "500 K": 0.76, "600 K": 0.778}, "notes_on_the_results": {"cautions": ["In this cell, some interpolated modes away from Γ are imaginary, and are left out."]}}, "dielectric_response": {"method": "Perturbation theory in r²SCAN+rVV10 by our DFT code, on a shifted 2×2×2 mesh, with the ions' part from the harmonic modes at Γ. One soft mode can dominate that part in a cell.", "known_error": "These weren't themselves checked against measurements. In 356 oxide cells both constants were a median 2% above those of a method in VASP, whose static constant erred by about 25% against measured oxides. That one was 1.6 to 1.8 times too high for five of nine films with much La or Zr, and only 0.4 to 0.6 of the four highest measured constants, those of Nb₂O₅, SrTa₂O₆, LaLuO₃ and a bismuth borate.", "electronic_dielectric_constant": 4.53, "static_dielectric_constant": 20.2, "mean_born_charges_e": {"Hf": 4.47, "N": -2.99, "O": -2.49, "Sr": 2.64}}, "run_times": ["r²SCAN+rVV10 relaxation, perturbation theory with a field and Allen–Feldman sums in our DFT code (105 atoms): 1,079 s on 16 vCPUs (AMD EPYC)."]}